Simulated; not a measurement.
{"formula": "C13H13BrN2O2", "space_group": "P2_1", "property": "relaxed structure and formation energy", "method": {"name": "r²SCAN+rVV10", "program": "dft", "known_error": "On molecular and organic crystals with hydrogen in our tests, none with a Hubbard U, it put 14 formation energies 0.1 eV per atom below their measured enthalpies, and made volumes 5% too small, on average. Its competing phases and elements may have used any of our builds. Put on one zero, their energies agreed within 0.13 meV per atom in nine of ten, but about one magnetic run in fifty ended in another state."}, "notes": ["The hull is built from a list of measured and predicted phases of these elements, in the same method. Most of those were relaxed by a learned potential and then loosely by DFT, which in a few left the potential's cell as it was.", "The formation energy leaves out zero-point energy, which matters with so much hydrogen, and in our tests those of compounds rich in N–H bonds lay 0.06 to 0.19 eV per atom below their measured enthalpies.", "The cohesive energy is relative to free atoms, and not to free molecules.", "An organic compound can lie far above the hull and still keep, since its bonds change only over high barriers.", "The groups are judged by their atoms' distances, and leave out bonds to metals.", "A label such as C1 counts that element's sites, in the structure's order.", "The formation energy is relative to graphite, H₂ molecules, O₂ molecules, N₂ molecules and solid Br₂.", "Our list of phases has no other structure of this formula, so none was compared.", "In a crystal of molecules, the gap in r²SCAN+rVV10 was typically 35 to 45% narrower than by G₀W₀ in our tests."], "values": {"formation_energy_eV_per_atom": -0.126, "energy_above_hull_meV_per_atom": 266, "cohesive_energy_eV_per_atom": 4.88, "band_gap_eV": 3.61, "gap_is_direct": false, "least_direct_gap_eV": 3.74, "density_g_per_cm3": 1.71, "volume_Å3_per_atom": 9.71, "magnetic_order": "none", "covalent_groups_of_non_metals_per_formula_unit": {"C13H13BrN2O2": 1}, "dimensions_of_bonding": 0, "is_polar": true, "nearest_neighbours_Å": {"H–N": 1.01, "C–H": 1.08, "C–N": 1.16, "C–O": 1.21, "C–C": 1.39, "C–Br": 1.9}, "neighbours": {"C1, C4, C5 and C6": "1 H at 1.08 Å and 2 C at 1.39 Å (C–C–C 118 to 121°)", "C2": "2 C at 1.39 Å (122° apart) and 1 Br at 1.90 Å", "C3": "3 H (1 at 1.08 and 2 at 1.09 Å) and 1 O at 1.44 Å", "C7": "3 C (2 at 1.39 and 1 at 1.51 Å)", "C8": "2 O at 1.21 and 1.34 Å (123° apart) and 1 C at 1.52 Å", "C9 and C10": "1 H at 1.09 to 1.10 Å, 1 N at 1.45 Å and 2 C at 1.51 to 1.55 Å", "C11": "2 H at 1.09 Å (109° apart) and 2 C at 1.54 Å (C–C–C 104°)", "C12": "1 N at 1.16 Å and 1 C at 1.45 Å (N–C–C 178°)", "C13": "1 H at 1.09 Å and 3 C (1 at 1.45, 1 at 1.54 and 1 at 1.55 Å)", "H1, H2, H3, H4, H5, H6, H7, H8, H9, H10, H11 and H12": "1 C at 1.08 to 1.10 Å", "H13": "1 N at 1.01 Å, facing 1 O at 2.05 Å (N–H···O 149°)", "O1": "2 C at 1.34 and 1.44 Å (115° apart)", "O2": "1 C at 1.21 Å", "N1": "1 C at 1.16 Å", "N2": "1 H at 1.01 Å and 2 C at 1.45 Å (C–N–C 111°)", "Br": "1 C at 1.90 Å"}, "lowest_mixture_of_other_formulas": [{"formula": "C", "share_of_atoms": 0.403}, {"formula": "NH3·H2O", "space_group": "Pbca", "share_of_atoms": 0.226, "formation_energy_eV_per_atom": -0.675}, {"formula": "NH4Br", "space_group": "P-43m", "share_of_atoms": 0.194, "formation_energy_eV_per_atom": -0.6, "structure_is_from": "the Materials Project"}, {"formula": "H2O", "space_group": "R-3", "share_of_atoms": 0.097, "formation_energy_eV_per_atom": -1.067, "structure_is_from": "the Materials Project"}, {"formula": "CH4", "space_group": "I-43m", "share_of_atoms": 0.081, "formation_energy_eV_per_atom": -0.258, "structure_is_from": "the Materials Project"}], "energy_above_that_mixture_meV_per_atom": 266}, "structure": {"cell": {"a": 10.312, "b": 5.587, "c": 11.038, "beta": 108.85}, "sites": [["C", "2a", 0.0041, 0, 0.3712], ["C", "2a", 0.0089, 0.2209, 0.3152], ["C", "2a", 0.0937, 0.3534, 0.015], ["C", "2a", 0.1084, 0.8287, 0.766], ["C", "2a", 0.1223, 0.3869, 0.6553], ["C", "2a", 0.2335, 0.7132, 0.7904], ["C", "2a", 0.242, 0.4913, 0.7358], ["C", "2a", 0.3093, 0.1673, 0.0892], ["C", "2a", 0.3786, 0.3685, 0.7608], ["C", "2a", 0.3825, 0.9287, 0.1253], ["C", "2a", 0.3989, 0.858, 0.2646], ["C", "2a", 0.4348, 0.6688, 0.6167], ["C", "2a", 0.4517, 0.4223, 0.6608], ["H", "2a", -0.0086, 0.3117, 0.0158], ["H", "2a", 0.0918, 0.4037, 0.9188], ["H", "2a", 0.0966, 0.9164, 0.4334], ["H", "2a", 0.102, 1.0003, 0.8092], ["H", "2a", 0.1273, 0.214, 0.6123], ["H", "2a", 0.1378, 0.498, 0.0816], ["H", "2a", 0.3271, 0.7931, 0.8526], ["H", "2a", 0.3206, 0.7925, 0.061], ["H", "2a", 0.3252, 0.9418, 0.3031], ["H", "2a", 0.3619, 0.1735, 0.7551], ["H", "2a", 0.3898, 0.664, 0.2692], ["H", "2a", 0.412, 0.3063, 0.5775], ["H", "2a", 0.4666, 0.3694, 0.9593], ["O", "2a", 0.1733, 0.1388, 0.0545], ["O", "2a", 0.3635, 0.3598, 0.0899], ["N", "2a", 0.4198, 0.8631, 0.5788], ["N", "2a", 0.4794, 0.445, 0.8804], ["Br", "2a", 0.1794, 0.3838, 0.3512]], "relaxed_in": "r²SCAN+rVV10", "before_relaxation": {"source": "a measured one from the Crystallography Open Database", "space_group": "P2_1", "cell": {"a": 10.467, "b": 5.745, "c": 11.438, "beta": 110.75}, "sites": [["C", "2a", 0.0015, 0, 0.3693], ["C", "2a", 0.0034, 0.2115, 0.3152], ["C", "2a", 0.0959, 0.3339, 0.0021], ["C", "2a", 0.1133, 0.8167, 0.761], ["C", "2a", 0.1232, 0.3894, 0.6545], ["C", "2a", 0.2376, 0.7038, 0.7834], ["C", "2a", 0.2452, 0.4887, 0.7315], ["C", "2a", 0.3085, 0.1509, 0.0833], ["C", "2a", 0.3792, 0.3697, 0.7567], ["C", "2a", 0.3816, 0.9208, 0.1238], ["C", "2a", 0.398, 0.8593, 0.2591], ["C", "2a", 0.4366, 0.6631, 0.6224], ["C", "2a", 0.4534, 0.419, 0.6642], ["H", "2a", 0.01, 0.3161, 0.0138], ["H", "2a", 0.0799, 0.3623, 0.9153], ["H", "2a", 0.0821, 0.9315, 0.4212], ["H", "2a", 0.11, 0.9605, 0.7971], ["H", "2a", 0.1251, 0.2453, 0.6182], ["H", "2a", 0.1448, 0.4629, 0.051], ["H", "2a", 0.3177, 0.775, 0.8347], ["H", "2a", 0.3313, 0.7968, 0.0674], ["H", "2a", 0.3359, 0.9503, 0.2867], ["H", "2a", 0.3641, 0.2014, 0.7575], ["H", "2a", 0.3803, 0.6953, 0.2665], ["H", "2a", 0.419, 0.3148, 0.592], ["H", "2a", 0.468, 0.4176, 0.945], ["O", "2a", 0.1754, 0.1244, 0.0413], ["O", "2a", 0.3632, 0.3366, 0.0886], ["N", "2a", 0.4225, 0.8512, 0.5848], ["N", "2a", 0.4804, 0.4346, 0.8772], ["Br", "2a", 0.172, 0.368, 0.3464]]}}, "measured": ["Measured at 295 K: a = 10.467 Å, b = 5.745 Å, c = 11.438 Å and β = 110.75° (Xiong et al., Journal of the American Chemical Society, 2019; COD 4133550). The relaxed volume is 6.4% smaller. In the measured cell, the relaxed fractional coordinates put every atom but H within 0.17 Å of its measured place, and every H within 0.42 Å. A measured place of H is often rough, above all where it was found with X-rays, which hardly see H and put it too near the atom that it is bonded to."], "notes_on_the_results": {"notes": ["DFT reaches this structure both by itself and after a learned potential has taken the relaxation's first steps. No distortion of lower symmetry was looked for, except any that an order of spins or orbitals brings, so the crystal may be unstable against one.", "Its volume ends 6% smaller than in the measured structure from which it began. The calculation leaves out thermal and zero-point expansion.", "The strongest bonds, judged by their lengths, form separate C₁₃H₁₃O₂N₂Br groups, and the shortest contact between those is H–O at 2.05 Å. Between atoms other than H it is O–N at 2.96 Å.", "No moments survive from a start with parallel spins.", "The band gap is indirect, from the zone-boundary point k = (0.5, 0, 0) to a point near k = (0, 0.47, 0). The least direct gap lies at the zone-boundary point k = (0.5, 0, 0). Here k is in the reciprocal axes of the conventional cell."]}, "run_times": {"relaxation_and_ground_state": ["The learned potential PET-MAD, first guess at the structure, which DFT may not use (62 atoms): 52 s on 4 vCPUs (AMD EPYC).", "r²SCAN+rVV10 single point, 2 runs (62 atoms, spin-polarised): 20 s (18 k-points) and 20 s (16 k-points) on 16 vCPUs (AMD EPYC).", "r²SCAN+rVV10 relaxation, 4 runs (62 atoms): from 24 s (12 k-points, 8 steps) to 58 s (18 k-points, 16 steps) on 16 vCPUs (AMD EPYC), summing to 2.4 min.", "r²SCAN+rVV10 single point with band energies, 3 runs (62 atoms, 16 k-points): from 29 s (bands at 43 k-points) to 41 s (bands at 62 k-points) on 16 vCPUs (AMD EPYC), summing to 1.8 min.", "Together these used 80 vCPU-minutes."]}}